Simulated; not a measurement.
{"formula": "RbPd2O3", "space_group": "R-3m", "property": "relaxed structure and formation energy", "method": {"name": "r²SCAN", "program": "dft", "known_error": "On oxides and halides in our tests, it missed measured formation enthalpies by 0.07 eV per atom and volumes by 1% on average. Its competing phases and elements may have used any of our builds. Put on one zero, their energies agreed within 0.13 meV per atom in nine of ten, but about one magnetic run in fifty ended in another state."}, "notes": ["A learned potential took the relaxation's first steps, and DFT finished it. No distortion of lower symmetry was looked for, except any that an order of spins or orbitals brings, so the crystal may be unstable against one.", "The hull is built from a list of measured and predicted phases of these elements, in the same method. Most of those were relaxed by a learned potential and then loosely by DFT, which in a few left the potential's cell as it was.", "In our tests the cohesive energies of 22 transition metals missed by 0.4 eV per atom on average, and a compound carries its elements' errors in proportion.", "A label such as Pd1 counts that element's sites, in the structure's order.", "The formation energy is relative to bcc Rb, fcc Pd (ferromagnetic in r²SCAN, unlike the real metal; the moments lower that metal by about 10 meV per Pd atom) and O₂ molecules.", "Our list of phases has no other structure of this formula, so none was compared."], "caution": "Some of these results are doubtful; see the notes after them.", "structure": {"cell": {"a": 6.157, "c": 19.263}, "sites": [["Rb", "6c", 0, 0, 0.1703], ["Pd", "3a", 0, 0, 0], ["Pd", "9e", 0.5, 0, 0], ["O", "18h", 0.1666, 0.8334, 0.7181]], "relaxed_in": "r²SCAN", "before_relaxation": {"source": "a calculated one, made by putting other elements into a structure from the Materials Project or the Crystallography Open Database and relaxing it with the learned potential PET-OMat", "space_group": "R-3m", "cell": {"a": 6.258, "c": 19.417}, "sites": [["Rb", "6c", 0, 0, 0.1705], ["Pd", "3a", 0, 0, 0], ["Pd", "9e", 0.5, 0, 0], ["O", "18h", 0.165, 0.835, 0.7171]]}}, "values": {"formation_energy_eV_per_atom": -0.906, "energy_above_hull_meV_per_atom": 0, "cohesive_energy_eV_per_atom": 3.82, "band_gap_eV": 0.7, "gap_is_direct": false, "least_direct_gap_eV": 0.96, "density_g_per_cm3": 5.46, "volume_Å3_per_atom": 17.57, "magnetic_order": "none", "dimensions_of_bonding": 3, "is_polar": false, "nearest_neighbours_Å": {"Pd–O": 2.03, "Rb–O": 2.79}, "neighbours": {"Rb": "6 O (3 at 2.79 and 3 at 2.90 Å)", "Pd1": "6 O at 2.04 Å [PdO₆ octahedron, angles 82 to 98°]", "Pd2": "4 O at 2.03 Å and 6 Pd at 3.08 Å [PdO₄ square, angles 82 to 98°]", "O": "3 Pd (2 at 2.03 and 1 at 2.04 Å) and 2 Rb at 2.79 and 2.90 Å"}, "shortest_distances_of_other_pairs_Å": {"Rb–Pd": 3.28, "Rb–Rb": 3.56}, "lowest_mixture_of_other_formulas": [{"formula": "Rb3Pd2O4", "space_group": "Cmcm", "share_of_atoms": 0.375, "formation_energy_eV_per_atom": -1.129, "structure_is_by_analogy": true}, {"formula": "PdO", "space_group": "P4_2/mmc", "share_of_atoms": 0.333, "formation_energy_eV_per_atom": -0.586, "structure_is_from": "the Materials Project"}, {"formula": "RbPd2O4", "space_group": "P2_1/m", "share_of_atoms": 0.292, "formation_energy_eV_per_atom": -0.839, "structure_is_from": "our own calculations"}], "energy_above_that_mixture_meV_per_atom": -42}, "notes_on_the_results": {"notes": ["With a gap as narrow as this crystal's, r²SCAN can put the wrong valley lowest, as it does in Ge.", "Through its 6 O, Pd1 shares edges with 6 Pd. Through its 4 O, Pd2 shares edges with 2 Pd, and corners with 4 Pd (Pd–O–Pd 98°). That count leaves out Rb.", "The relaxed crystal is itself among the listed phases, one built by analogy with a form of KPd₂O₃.", "No moments survive from a start with parallel spins.", "The band gap is indirect, from Γ to the zone-boundary point k = (0.5, 0, 0.5). The least direct gap lies at a point near k = (0.38, 0, 0.11). Here k is in the reciprocal axes of the conventional cell.", "In our tests on compounds of Rh, Ir, Pd, Pt or Au with oxygen or a halogen, so narrow a gap in r²SCAN was typically 45 to 65% narrower than HSE06's, which may itself be too wide."]}, "run_times": {"relaxation_and_ground_state": ["The learned potential PET-MAD, first guess at the structure, which DFT may not use (12 atoms): 19 s on 4 vCPUs (AMD EPYC).", "r²SCAN single point, 2 runs (12 atoms): 16 s (4×4×4 k-mesh, spin-polarised) and 19 s (200 k-points) on 4 vCPUs (Intel Xeon).", "r²SCAN relaxation (12 atoms, 108 k-points, 5 steps): 14 s on 4 vCPUs (Intel Xeon).", "r²SCAN single point with band energies (12 atoms, 100 k-points, bands at 90 k-points): 5 s on 16 vCPUs (AMD EPYC).", "r²SCAN single point with band energies (12 atoms, 100 k-points, bands at 51 k-points): 9 s on 4 vCPUs (AMD EPYC).", "Together these used 6.5 vCPU-minutes."]}}